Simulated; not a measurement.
{"formula": "MgIrF6", "space_group": "P312", "property": "electric field gradients and quadrupole couplings", "method": {"name": "r²SCAN", "program": "dft", "known_error": "These runs use the DFT code's usual PAW data, as the ground state did."}, "notes": ["The gradients are for atoms at rest. Vzz is the tensor's principal value of largest size. A coupling is the size of eQVzz/h, for the isotope's tabulated quadrupole moment Q (Stone, IAEA, INDC(NDS)-0833, 2021).", "Spin–orbit coupling is left out, which can move the gradients at and beside Ir. In our tests it moved some heavy elements' by next to nothing, and Bi's in Bi₂Se₃ by over half.", "The gradients are those of the magnetic state, whose order, uneven filling of the orbitals or slight distortion can give a site a gradient or an asymmetry that the structure's symmetry forbids. Where it makes a site's atoms differ, the largest is given. An NQR line leaves out the hyperfine field of that order, which would split it.", "The gradient at Ir depends on how its open d shell is filled, which spin–orbit coupling, left out here, can change. In our tests on four salts of Fe with nearly degenerate d orbitals, the splittings were mostly 1.6 to 3 times too large.", "The remaining notes are on the crystal's structure and ground state.", "The magnetic orders were compared without spin–orbit coupling, which is strong on Ir, and can change which is lowest.", "r²SCAN can choose the wrong magnetic order, or give one to a crystal that really has none."], "caution": "The crystal's structure or ground state is in some doubt; see the notes after the results.", "structure": {"cell": {"a": 4.845, "c": 4.651}, "sites": [["Mg", "1a", 0, 0, 0], ["Ir", "1d", "1/3", "2/3", 0.5], ["F", "6l", 0.0136, 0.3413, 0.2513]], "relaxed_in": "r²SCAN", "starting_structure": "a calculated one from the Alexandria database"}, "values": {"sites": {"Mg": {"Vzz_1e21_V_per_m2": -0.37, "asymmetry": 0.0, "isotope": "25Mg", "quadrupole_coupling_size_MHz": 1.8, "highest_NQR_line_MHz": 0.539}, "Ir": {"Vzz_1e21_V_per_m2": 46.1, "asymmetry": 0.0, "Vzz_axis": "along c", "isotope": "191Ir", "quadrupole_coupling_size_MHz": 909, "highest_NQR_line_MHz": 455}, "F": {"Vzz_1e21_V_per_m2": 17.6, "asymmetry": 0.15}}}, "ground_state": {"method": "r²SCAN", "program": "dft", "energy_above_hull_meV_per_atom": 15, "magnetic_order": "antiferromagnetic"}, "notes_on_the_results": {"notes": ["By Löwdin's projections in the DFT code, Ir's d orbitals hold 6.68 electrons, and dxy + dx²−y² − (dxz + dyz)/2 − dz² is +0.63, with z along the axis of Vzz. These counts move charge from anions to cations, so they compare only between sites with like neighbours, and to about 0.03 electron. A positive imbalance makes Vzz more positive, but uneven p orbitals, which aren't counted, often outweigh it.", "The gradient at Ir is less sure than the known error says.", "The remaining notes are on the crystal's structure and ground state.", "The crystal lies 15 meV per atom above another structure of this formula, one built by analogy with a form of MgRhF₆, in space group R-3.", "Without a U, the gap in r²SCAN of a compound with moments on an open d shell can be several times too narrow.", "We don't give the band gap with spin–orbit coupling, which is in doubt."]}, "run_times": {"this_property": ["r²SCAN single point with electric field gradients (16 atoms, 256 k-points, spin-polarised): 67 s on 4 vCPUs (Intel Xeon).", "r²SCAN single point (16 atoms, 256 k-points, spin-polarised): 15 s on 16 vCPUs (AMD EPYC).", "Together these used 8.5 vCPU-minutes."]}}